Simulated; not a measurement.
{"formula": "Sr2ZnO2Br2", "space_group": "I4/mmm", "property": "electric field gradients and quadrupole couplings", "method": {"name": "r²SCAN+rVV10", "program": "dft", "known_error": "In our tests on 74 crystals, 83 quadrupole couplings of various elements lay typically 10% from the measured ones, and within 25% four times in five, though small ones can be far off."}, "notes": ["The gradients are for atoms at rest. Vzz is the tensor's principal value of largest size. A coupling is the size of eQVzz/h, for the isotope's tabulated quadrupole moment Q (Stone, IAEA, INDC(NDS)-0833, 2021).", "The remaining notes are on the crystal's structure and ground state.", "The gap of an oxide of Zn, Cd, In or tetravalent Sn in r²SCAN+rVV10 is often half the real one."], "caution": "The crystal's structure or ground state is in some doubt; see the notes after the results.", "values": {"sites": {"Sr": {"Vzz_1e21_V_per_m2": 1.93, "asymmetry": 0.0, "isotope": "87Sr", "quadrupole_coupling_size_MHz": 14.2, "highest_NQR_line_MHz": 2.37}, "Zn": {"Vzz_1e21_V_per_m2": 14.5, "asymmetry": 0.0, "isotope": "67Zn", "quadrupole_coupling_size_MHz": 42.8, "highest_NQR_line_MHz": 12.8}, "O": {"Vzz_1e21_V_per_m2": 5.95, "asymmetry": 0.47, "isotope": "17O", "quadrupole_coupling_size_MHz": 3.68, "highest_NQR_line_MHz": 1.06}, "Br": {"Vzz_1e21_V_per_m2": 2.78, "asymmetry": 0.0, "Vzz_axis": "along c (towards a neighbouring Zn)", "isotope": "79Br", "quadrupole_coupling_size_MHz": 20.7, "highest_NQR_line_MHz": 10.4}}}, "structure": {"cell": {"a": 4.079, "c": 16.435}, "sites": [["Sr", "4e", 0, 0, 0.4015], ["Zn", "2a", 0, 0, 0], ["O", "4c", 0, 0.5, 0], ["Br", "4e", 0, 0, 0.1785]], "relaxed_in": "r²SCAN+rVV10", "starting_structure": "a calculated one, made by putting other elements into a structure from the Materials Project or the Crystallography Open Database and relaxing it with the learned potential PET-OMat"}, "ground_state": {"method": "r²SCAN+rVV10", "program": "dft", "energy_above_hull_meV_per_atom": 5, "magnetic_order": "none"}, "notes_on_the_results": {"notes": ["By Löwdin's projections, Br's p orbital along the axis of Vzz holds 1.80 electrons, and the two across it 1.80 each on average. These counts move charge from anions to cations, so they compare only between sites with like neighbours, and to about 0.03 electron. In our tests an imbalance of under 0.2 electron followed the gradient poorly.", "The remaining notes are on the crystal's structure and ground state.", "The crystal's strongest bonds, judged by their lengths, formed layers before its relaxation, and now form a three-dimensional network."]}, "run_times": {"this_property": ["r²SCAN+rVV10 single point with electric field gradients (7 atoms, 400 k-points): 9 s on 4 vCPUs (Intel Xeon).", "r²SCAN+rVV10 single point (7 atoms, 400 k-points): 11 s on 4 vCPUs (Intel Xeon).", "Together these used 80 vCPU-seconds."]}}